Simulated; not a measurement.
{"material": "amorphous SiO₂/largely crystalline HfO₂ with an oxide layer of 50% Tc and 50% Y, at 3.6×10¹⁴ cations/cm²", "family": "thinner and thicker dipole layers between amorphous silica and largely crystalline hafnia", "design": {"dopant": "Tc", "codopant": "Y", "share": 50, "cations": 4}, "added_cations_1e14_per_cm2": {"Tc": 1.81, "Y": 1.81}, "method": "Learned potentials made this structure. NEP89 quenched the two films, and PET-MAD relaxed them, and then, with every mass set to 25 u, melted the middle of the stack at 5000 K, held it at 3200 K for 4.5 ps, cooled it to 1400 K in 9 ps and then to 100 K, and relaxed it. r²SCAN at 500 eV (PAW, Γ point, dipole correction) then relaxed it for up to 12 steps, towards 0.12 eV/Å. Atoms tagged 0 stayed where the potentials put them, and those tagged 2 moved as one body. The undoped stacks' and crystalline oxides' values were calculated beforehand in the DFT code, with the same PAW files. A threshold shift is the vacuum step of a blank, which is the same stack with a layer of HfO₂, less this stack's. In trials with Tc alone, at eight cations a cell, no chain of bonds joined the silica to the hafnia in 8 of 11 cells. The shift of such a cell is that of two separate faces with the oxide between them, and not of a bonded gate stack. The blank's layer has as many cations as this one. What HSE06 adds to the blank is taken from a blank with eight. No cell was tested for whether bonds still join the silica to the hafnia.", "check_against_measurements": "At this dose the method failed its check. With La, Al and Y, mean shifts from the blank were 0.165 V off, where predicting no shift gives 0.166, though the three came out in the measured order. From the stack with no layer, which wasn't the check's zero, they were 0.05 V off. The measured values were interpolated or scaled from other doses, and the other elements and quantities are unchecked at this one. No measured shift was compared for Tc. Measured with Y alone, in other stacks: −0.14 V for 0.1 nm of its oxide, and −0.22 V for 0.7 nm (Zheng et al., IEEE Transactions on Electron Devices, 2022).", "limits": "There is no silicon channel, gate metal or fixed charge, and the layer was put at the interface by hand. The potentials have no explicit long-range electrostatics. PET-MAD's energies favour large dipoles more than r²SCAN's do, so it probably exaggerates differences between layers. The slab's free faces can set its gap. The melt's height is fixed by an assumed volume for each oxide, which the added thickness mostly repeats.", "note": "This is one small glass. Its step scatters from glass to glass by 0.6 to 1.2 V, depending on the layer, so only the mean of many is a prediction. A state's shares are as the DFT code divides it among the atoms, and another division would give other shares.", "zero_of_the_shifts": "The blank only adds HfO₂ to HfO₂, which should shift nothing, yet its vacuum step lies 0.21 ± 0.05 V from that of the stack with no layer, for an unknown cause. So the zero of these shifts is unsure by about that much, and those from the blank were mostly more negative than the measured ones.", "threshold_shift_of_all_cells_V": {"mean": -0.266, "standard_error": 0.083, "cells": 114, "mean_from_the_stack_with_no_layer": -0.044}, "r2SCAN": {"vacuum_step_hafnia_less_silica_eV": -1.444, "slab_gap_eV": 0.843, "highest_filled_state_shares": {"O": 0.96, "Si": 0.01, "Hf": 0.03, "Tc": 0.0, "Y": 0.0}, "lowest_empty_state_shares": {"O": 0.46, "Si": 0.0, "Hf": 0.01, "Tc": 0.51, "Y": 0.02}, "threshold_shift_V": 0.131, "largest_force_left_eV_per_angstrom": 0.397, "dopants": {"Tc": {"effective_coordination_number": 3.9, "oxygen_bond_angstrom": 1.722, "share_of_its_oxygens_on_Si": 0.12, "share_of_its_oxygens_on_Hf": 0.38}, "Y": {"effective_coordination_number": 4.55, "oxygen_bond_angstrom": 2.215, "share_of_its_oxygens_on_Si": 0.4, "share_of_its_oxygens_on_Hf": 0.5}}, "Si_O_Si_bridges": 44, "oxygens_on_one_Si": 8, "O_O_bonds": 0}, "structure_from_the_learned_potentials": {"cell_angstrom": [10.5, 10.5, 29.0], "elements": "O Si O Si O O O Si Si Si Si O O O O O O O Si O O O O O O O O Si Si O O O Si Si Si Si O O O O O Si O Si Si O O Si O O O Si Si Si O O Si O O O O O O O O O O Si Si O O Si O O O O Hf O Hf O Hf O O O O O O O Hf O O O O Hf O Hf Hf Hf Hf Hf O O O O O O O O Hf Hf O O O O O O O O Hf Hf O O Hf O Hf O O Hf O Hf O Hf O O Hf O Hf O Hf Hf O Hf O O O O Tc Y O O Tc O Y O O O O O", "tags": "11100011011101111000110011011101001011001111000111100000000100000100000112211211111112122112122122112222121111211122211212222222211211212212112211111111111111", "positions_angstrom": [[8.028, 3.559, 11.835], [2.67, 1.715, 14.625], [6.459, 2.857, 9.865], [8.991, 2.382, 6.58], [5.299, 9.043, 7.479], [9.316, 6.219, 5.494], [2.336, 7.608, 14.725], [7.625, 0.385, 12.095], [4.609, 7.704, 8.062], [1.473, 2.756, 11.831], [5.635, 0.823, 14.196], [1.977, 9.734, 10.121], [9.418, 9.768, 7.842], [7.047, 4.082, 16.533], [5.016, 7.184, 12.187], [1.513, 6.843, 10.547], [3.914, 5.283, 10.03], [3.86, 3.095, 8.368], [1.38, 1.75, 6.939], [6.755, 5.609, 5.487], [10.442, 2.328, 11.502], [4.858, 7.5, 9.676], [10.026, 8.776, 5.493], [5.055, 3.831, 6.228], [5.598, 4.825, 11.658], [8.037, 0.95, 10.583], [8.08, 2.36, 7.934], [4.945, 6.263, 10.879], [9.219, 2.649, 12.543], [1.946, 2.315, 13.304], [10.437, 7.407, 7.692], [6.181, 0.988, 12.658], [5.292, 5.45, 6.16], [2.692, 6.386, 6.511], [2.528, 0.722, 9.637], [8.342, 5.941, 9.12], [2.247, 2.69, 15.863], [7.158, 5.401, 10.016], [0.071, 2.704, 6.852], [8.96, 0.892, 5.876], [1.632, 4.234, 9.502], [1.2, 8.447, 10.692], [1.267, 4.444, 11.833], [0.848, 5.287, 10.458], [9.948, 10.167, 6.343], [8.339, 5.241, 7.679], [8.464, 3.611, 5.661], [7.364, 1.632, 9.258], [9.788, 5.533, 9.943], [4.639, 10.287, 17.013], [5.492, 9.696, 14.524], [4.161, 2.634, 6.845], [5.199, 0.071, 7.994], [8.218, 5.172, 6.06], [0.951, 0.298, 6.341], [2.693, 2.35, 6.174], [10.4, 7.28, 6.061], [2.547, 5.174, 7.604], [3.906, 0.121, 8.972], [10.209, 8.653, 10.14], [8.208, 7.57, 8.961], [5.4, 6.366, 7.527], [3.919, 6.022, 5.477], [6.625, 0.3, 8.702], [1.715, 1.569, 8.502], [2.469, 1.811, 10.864], [4.995, 1.237, 6.868], [9.597, 8.398, 8.692], [3.162, 4.442, 8.932], [3.12, 7.67, 7.405], [1.366, 6.71, 5.659], [6.799, 4.057, 10.919], [8.599, 10.208, 17.488], [1.682, 9.836, 23.519], [1.683, 6.339, 23.523], [2.303, 0.157, 14.993], [9.046, 0.662, 19.302], [1.68, 2.836, 23.519], [10.111, 5.57, 18.297], [4.993, 4.96, 17.782], [9.453, 8.457, 16.782], [5.981, 6.548, 19.878], [2.803, 2.608, 19.203], [8.32, 5.072, 18.981], [0.892, 8.664, 17.479], [4.087, 4.589, 21.51], [9.7, 3.473, 13.815], [9.336, 4.594, 21.508], [2.832, 8.087, 23.095], [3.214, 7.936, 17.505], [7.82, 2.119, 18.825], [9.34, 8.086, 21.51], [10.027, 3.774, 17.112], [2.829, 1.087, 23.092], [6.607, 1.089, 21.706], [6.573, 9.971, 16.496], [0.246, 9.837, 21.99], [5.497, 6.338, 21.994], [7.553, 7.963, 19.698], [1.872, 7.969, 19.18], [9.333, 1.093, 21.507], [1.362, 4.589, 21.705], [9.373, 9.841, 23.458], [9.371, 2.841, 23.459], [3.324, 6.447, 19.483], [9.374, 6.338, 23.465], [5.368, 3.298, 19.83], [1.266, 8.725, 12.326], [2.77, 9.834, 16.761], [6.911, 3.792, 18.645], [6.611, 4.59, 21.704], [9.048, 7.543, 18.506], [0.342, 9.94, 19.911], [7.707, 8.506, 15.614], [4.083, 1.088, 21.509], [6.934, 6.338, 23.522], [4.124, 9.839, 23.467], [10.403, 8.9, 14.84], [3.616, 4.413, 19.391], [8.078, 1.089, 23.091], [0.521, 6.535, 19.852], [4.124, 6.336, 23.463], [8.083, 8.088, 23.094], [1.366, 8.088, 21.703], [2.829, 4.586, 23.093], [6.93, 2.84, 23.52], [6.614, 8.087, 21.705], [5.493, 2.84, 21.993], [6.932, 9.837, 23.52], [2.018, 0.8, 19.674], [6.335, 8.455, 18.151], [5.494, 9.837, 21.994], [0.102, 6.456, 13.611], [1.729, 0.774, 17.682], [0.244, 2.839, 21.99], [9.859, 6.384, 16.434], [8.081, 4.589, 23.093], [1.358, 1.088, 21.703], [4.853, 7.06, 18.186], [0.246, 6.339, 21.994], [7.703, 9.869, 20.079], [1.257, 2.869, 17.592], [4.089, 8.094, 21.512], [4.12, 2.838, 23.462], [7.616, 9.301, 12.312], [7.014, 5.692, 14.549], [0.917, 7.905, 13.883], [9.026, 4.623, 15.356], [5.288, 6.841, 16.068], [8.706, 1.183, 13.014], [5.757, 5.157, 15.718], [0.219, 2.066, 19.4], [6.477, 8.026, 13.581], [4.596, 4.379, 14.854], [6.676, 1.168, 15.412], [4.278, 1.688, 14.324], [2.976, 9.606, 19.507], [1.692, 4.69, 18.297]]}, "structure_after_r2SCAN": {"cell_angstrom": [10.5, 10.5, 29.0], "elements": "O Si O Si O O O Si Si Si Si O O O O O O O Si O O O O O O O O Si Si O O O Si Si Si Si O O O O O Si O Si Si O O Si O O O Si Si Si O O Si O O O O O O O O O O Si Si O O Si O O O O Hf O Hf O Hf O O O O O O O Hf O O O O Hf O Hf Hf Hf Hf Hf O O O O O O O O Hf Hf O O O O O O O O Hf Hf O O Hf O Hf O O Hf O Hf O Hf O O Hf O Hf O Hf Hf O Hf O O O O Tc Y O O Tc O Y O O O O O", "tags": "11100011011101111000110011011101001011001111000111100000000100000100000112211211111112122112122122112222121111211122211212222222211211212212112211111111111111", "positions_angstrom": [[7.913, 3.623, 11.901], [2.557, 2.016, 14.484], [6.412, 2.874, 9.855], [8.991, 2.382, 6.58], [5.299, 9.043, 7.479], [9.316, 6.219, 5.494], [1.651, 7.161, 14.698], [7.564, 0.518, 12.006], [4.609, 7.704, 8.062], [1.379, 2.877, 11.703], [5.46, 1.18, 13.945], [1.994, 9.773, 10.202], [9.418, 9.768, 7.842], [6.538, 4.402, 16.133], [4.708, 7.241, 12.202], [1.538, 6.88, 10.403], [3.841, 5.302, 10.05], [3.86, 3.095, 8.368], [1.38, 1.75, 6.939], [6.755, 5.609, 5.487], [10.332, 2.488, 11.378], [4.85, 7.502, 9.677], [10.026, 8.776, 5.493], [5.055, 3.831, 6.228], [5.572, 4.937, 11.63], [8.076, 1.034, 10.525], [8.08, 2.36, 7.934], [4.813, 6.315, 10.904], [9.168, 2.719, 12.51], [1.714, 2.462, 13.202], [10.437, 7.407, 7.692], [6.113, 1.212, 12.442], [5.292, 5.45, 6.16], [2.692, 6.386, 6.511], [2.533, 0.747, 9.648], [8.342, 5.941, 9.12], [2.158, 3.059, 15.679], [7.17, 5.375, 9.985], [0.071, 2.704, 6.852], [8.96, 0.892, 5.876], [1.613, 4.212, 9.474], [1.204, 8.456, 10.668], [1.23, 4.568, 11.779], [0.848, 5.341, 10.374], [9.948, 10.167, 6.343], [8.339, 5.241, 7.679], [8.464, 3.611, 5.661], [7.34, 1.666, 9.228], [9.789, 5.568, 9.91], [4.41, 10.966, 16.911], [5.19, 10.098, 14.37], [4.161, 2.634, 6.845], [5.199, 0.071, 7.994], [8.218, 5.172, 6.06], [0.951, 0.298, 6.341], [2.693, 2.35, 6.174], [10.4, 7.28, 6.061], [2.547, 5.174, 7.604], [3.906, 0.121, 8.972], [10.211, 8.685, 10.134], [8.208, 7.57, 8.961], [5.4, 6.366, 7.527], [3.919, 6.022, 5.477], [6.625, 0.3, 8.702], [1.715, 1.569, 8.502], [2.429, 1.874, 10.843], [4.995, 1.237, 6.868], [9.597, 8.398, 8.692], [3.162, 4.442, 8.932], [3.12, 7.67, 7.405], [1.366, 6.71, 5.659], [6.739, 4.095, 10.896], [8.239, 10.569, 17.218], [1.04, 10.29, 23.183], [1.041, 6.792, 23.188], [2.219, 0.492, 14.922], [8.512, 1.146, 18.996], [1.038, 3.29, 23.184], [9.632, 5.911, 17.966], [4.54, 5.315, 17.417], [9.06, 8.791, 16.549], [5.514, 6.966, 19.54], [2.266, 3.024, 18.854], [7.858, 5.282, 18.573], [0.451, 8.886, 17.315], [3.445, 5.042, 21.174], [9.659, 3.528, 13.789], [8.695, 5.048, 21.173], [2.191, 8.541, 22.759], [2.914, 8.439, 17.172], [7.166, 2.428, 18.313], [8.698, 8.54, 21.174], [9.618, 4.143, 16.708], [2.187, 1.54, 22.756], [5.966, 1.543, 21.37], [6.272, 10.435, 16.309], [-0.395, 10.29, 21.654], [4.856, 6.792, 21.658], [7.049, 8.425, 19.411], [1.441, 8.328, 18.932], [8.692, 1.547, 21.171], [0.72, 5.042, 21.369], [8.731, 10.294, 23.122], [8.729, 3.295, 23.124], [2.884, 6.848, 19.102], [8.733, 6.792, 23.13], [4.815, 3.706, 19.51], [1.177, 8.563, 12.334], [2.578, 10.372, 16.783], [6.339, 4.146, 18.273], [5.97, 5.043, 21.368], [8.485, 7.83, 18.196], [-0.27, 10.424, 19.598], [7.319, 8.853, 15.403], [3.441, 1.542, 21.174], [6.292, 6.792, 23.187], [3.482, 10.293, 23.132], [10.124, 9.052, 14.612], [3.1, 4.814, 19.044], [7.437, 1.542, 22.756], [0.019, 6.94, 19.523], [3.482, 6.79, 23.127], [7.441, 8.541, 22.758], [0.725, 8.541, 21.368], [2.188, 5.04, 22.758], [6.289, 3.294, 23.185], [5.972, 8.54, 21.37], [4.852, 3.293, 21.658], [6.291, 10.291, 23.184], [1.381, 1.292, 19.381], [5.871, 8.839, 17.8], [4.853, 10.291, 21.659], [-0.695, 6.582, 13.336], [1.1, 1.213, 17.39], [-0.398, 3.292, 21.655], [9.396, 6.72, 16.103], [7.439, 5.042, 22.757], [0.716, 1.541, 21.367], [4.455, 7.404, 17.827], [-0.396, 6.793, 21.658], [7.15, 10.334, 19.727], [0.857, 3.277, 17.18], [3.447, 8.548, 21.177], [3.479, 3.292, 23.126], [7.437, 9.442, 12.213], [6.66, 6.001, 14.129], [0.428, 7.8, 13.769], [8.696, 4.932, 14.937], [4.902, 7.159, 15.688], [8.666, 1.239, 12.959], [5.418, 5.531, 15.282], [-0.363, 2.6, 19.168], [6.132, 8.362, 13.467], [4.186, 4.765, 14.49], [6.499, 1.57, 15.132], [4.125, 2.077, 14.012], [2.411, 10.127, 19.078], [1.22, 5.113, 17.945]]}, "run_times": ["melt and quench of 2 cells with the learned potential PET-MAD, 64 runs (158 atoms): 2,080 to 5,128 s each on 4 vCPUs (AMD EPYC, Intel Xeon).", "r²SCAN relaxation, 128 runs (158 atoms): 125 to 677 s each on 16 vCPUs (AMD EPYC, Intel Xeon).", "HSE06 single point, 3 runs (158 atoms): 720 to 1,061 s each on 16 vCPUs (AMD EPYC)."]}